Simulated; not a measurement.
{"formula": "Li3P", "space_group": "P6_3/mmc", "property": "point defect", "of": {"defect": "Se on P's site"}, "method": {"name": "HSE06 supercell at one k-point, with the atoms held where r²SCAN left them after a search in PBEsol, and corrected for its size", "program": "VASP 6.6.1, with our DFT code for the band gap and the permittivities, and pydefect 0.10.1 for the correction"}, "notes": ["Charges from +1 to −1 were calculated, in a supercell of 64 atoms whose images lie 10.5 Å apart. There, at one mean-value k-point, away from Γ, VASP relaxed ten defect structures with PBEsol, and then, with r²SCAN, the best at each charge that the defect held. A relaxation stops, often at its first step in the second functional, once it is predicted to gain under 4 meV more in the first or 8 meV in the second, and that gain is counted. One that runs out of steps may have up to 50 meV left. The size correction (after Kumagai and Oba) uses a static permittivity of 10.9 to 11.0 by axis.", "Only the nearest neighbours are listed, so longer bonds may be left out.", "A shallow level's depth isn't the hybrid's own, since the model takes its mass and permittivity from the study in r²SCAN."], "caution": "Some of these results are doubtful; see the notes after them.", "structure": {"cell": {"a": 4.229, "c": 7.557}, "sites": [["Li", "2b", 0, 0, 0.25], ["Li", "4f", "1/3", "2/3", 0.5843], ["P", "2c", "1/3", "2/3", 0.25]], "relaxed_in": "r²SCAN", "starting_structure": "a measured one from the Crystallography Open Database"}, "values": {"host_band_gap_eV": 1.3, "stable_charges": [1, 0], "transition_levels": [{"charges": "+1/0", "above_valence_band_eV": 1.27, "below_conduction_band_eV": 0.04, "kind": "shallow donor"}]}, "ground_state": {"method": "r²SCAN", "program": "our DFT code", "energy_above_hull_meV_per_atom": 0, "magnetic_order": "none"}, "notes_on_the_results": {"notes": ["VASP then ran HSE06 on two of the defect's structures and on the perfect cell, with the atoms held. Those are the states that were stable in r²SCAN or might become so, and the hybrid hasn't tested any other charge. The valence-band top is the perfect cell's highest level, moved by r²SCAN's step from its k-point to the true top, and the gap of 1.3 eV is HSE06's by our DFT code.", "As the Fermi level rises through the gap, the defect's charge goes from +1 to 0. (+1/0) is shallow: no deeper state of its electron was found, and a hydrogen-like model with a calculated band mass of 0.32 free-electron masses binds it by roughly 0.036 eV. No negative state was found to be stable in the gap.", "Counting from the valence-band top, the study from r²SCAN's energies, in the same gap, has (+1/0) shallow, about 0.036 eV from the conduction-band bottom by a hydrogen-like model.", "At a charge of +1, it has 11 Li at 2.50 to 2.88 Å, where P had 11 Li at 2.44 to 2.74 Å.", "In HSE06 some of the charge is in a band at a charge of 0, so that state is left out.", "At a charge of −1 the extra electrons spread widely from each of the search's usual starting structures that settled in PBEsol, whose conduction band lies too low. So four distorted starting structures were relaxed again at a k-point where that band lies 0.78 eV higher. None gave a settled structure with those electrons localised in the gap. A DX centre isn't ruled out.", "These further numbers aren't settled. A state at a charge of 0 isn't counted, since some of the charge is in a band. If it is counted, then by HSE06's own states, at +1 and 0, (+1/0) lies 0.29 eV inside the conduction band. The energy of so spread an electron depends on the cell. At its one k-point, the perfect crystal's lowest empty level lies 0.65 eV above the conduction-band bottom, and the electron gains up to 0.14 eV by exchange with itself.", "The remaining notes are on the crystal's structure and ground state.", "Learned potentials relaxed some other structures of this formula and put them higher, and DFT didn't calculate them, so one may still be lower.", "At its size, the gap in r²SCAN is typically 20 to 40% too narrow, by our tests, and can be under half the real one."], "on_the_method": {"known_error": "Twenty donors' levels were 0.13 eV from measured ones on average, but the eight deeper than 0.1 eV were 0.3 off and the worst 1.2."}}, "run_times": {"this_property": ["Our DFT code, r²SCAN single point (8 atoms, 108 k-points): 4 s on 4 vCPUs (Intel Xeon).", "Our DFT code, HSE06 single point with band energies (8 atoms, 196 k-points, bands at 2 k-points): 25 s on 16 vCPUs (Intel Xeon).", "Our DFT code, r²SCAN single point with band energies (8 atoms, 196 k-points, bands at 4 k-points): 6 s on 4 vCPUs (Intel Xeon).", "Our DFT code, r²SCAN DFPT Γ-point phonons, permittivity and Born charges with their ground state (8 atoms, 196 k-points, further k-points of its own for the field's response): 17 s on 16 vCPUs (Intel Xeon).", "pydefect, finite-size charge corrections, 10 runs: 2 to 3 s each on 4 vCPUs, summing to 23 s.", "Its runs, timed or not, include those on the perfect crystal, and the semilocal search for the defect's structures."]}}